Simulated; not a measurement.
{"formula": "YMg2Ir", "space_group": "Pnma", "property": "Mössbauer parameters", "of": {"nucleus": "193Ir"}, "method": {"name": "r²SCAN", "program": "dft", "known_error": "These runs use's own PAW data, which differ from the ground state's."}, "notes": ["Spin–orbit coupling is left out, which can move the gradients at and beside Ir. In our tests it moved some heavy elements' by next to nothing, and Bi's in Bi₂Se₃ by over half.", "Where the asymmetry is near 1, the signs and Vzz's axis say little."], "structure": {"cell": {"a": 15.39, "b": 8.278, "c": 5.356}, "sites": [["Y", "4c", 0.1073, 0.25, 0.2464], ["Y", "4c", 0.3621, 0.25, 0.5543], ["Mg", "8d", 0.0421, 0.0582, 0.7302], ["Mg", "8d", 0.2111, 0.5581, 0.5441], ["Ir", "4c", 0.1888, 0.25, 0.7412], ["Ir", "4c", 0.4346, 0.25, 0.0536]], "relaxed_in": "r²SCAN", "starting_structure": "a calculated one from the Alexandria database"}, "values": {"sites": {"Ir1": {"isomer_shift_mm_per_s": 1.69, "quadrupole_splitting_mm_per_s": 2.43, "Vzz_1e21_V_per_m2": 14.2, "asymmetry": 0.84, "Vzz_axis": "at 86° to its shortest bond (to Mg)"}, "Ir2": {"isomer_shift_mm_per_s": 1.97, "quadrupole_splitting_mm_per_s": 2.78, "Vzz_1e21_V_per_m2": 17.0, "asymmetry": 0.6, "Vzz_axis": "towards a neighbouring Y"}}, "mean_isomer_shift_mm_per_s": 1.83}, "ground_state": {"method": "r²SCAN", "program": "dft", "energy_above_hull_meV_per_atom": 20, "magnetic_order": "none"}, "notes_on_the_results": {"notes": ["The parameters are for atoms at rest. Velocities are for the γ ray of 73 keV. The splitting has the sign of eQVzz, for the ground level's tabulated quadrupole moment Q of +751 mb (Stone, IAEA, INDC(NDS)-0833, 2021). A site's number counts its element's sites in the structure's order.", "By Löwdin's projections in the DFT code, Ir1's d orbitals hold 8.54 electrons, and dxy + dx²−y² − (dxz + dyz)/2 − dz² is +0.06, with z along the axis of Vzz; Ir2's d orbitals hold 8.56 electrons, and dxy + dx²−y² − (dxz + dyz)/2 − dz² is +0.10, with z along the axis of Vzz. These counts move charge from anions to cations, so they compare only between sites with like neighbours, and to about 0.03 electron. A positive imbalance makes Vzz more positive, but uneven p orbitals, which aren't counted, often outweigh it.", "The isomer shift is against Ir metal, from the density at the nucleus by a straight line that is fitted to the measured shifts of 7 sites. So few sites make the known error itself unsure, and five of them are complex ions, which we calculated in salts of our own choice."]}, "run_times": {"this_property": ["r²SCAN single point with electric field gradients (32 atoms, 168 k-points): 3.8 min on 4 vCPUs (Intel Xeon).", "r²SCAN single point with electric field gradients on a coarser k-mesh as a check (32 atoms, 80 k-points): 1.7 min on 4 vCPUs (Intel Xeon).", "r²SCAN single point (32 atoms, 140 k-points): 60 s on 16 vCPUs (Intel Xeon).", "Together these used 38 vCPU-minutes."]}}